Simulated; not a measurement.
{"series": "added X (13.3 per nm², or 3/2 for each (1×1) cell of the unreconstructed face), on bare Al(110)", "what_changes": "the halogen X", "about": "These values are gathered from the members' own records, and the series may have further members that aren't given here. A pair of members is compared in the methods that have both. The methods disagree on it if two put it in opposite orders, each by more than any stated margin, and it's otherwise too close to tell if one is within that margin. Signs are counted likewise. A percentage is null where the mean size is within the margin. Agreement between methods doesn't show that they're right.", "quantities": [{"quantity": "the mean energy of 1/2 X₂(g) → X(surface), in eV", "methods_and_checks": ["r²SCAN+rVV10, on the lowest structures that a search on learned potentials and DFT's relaxations found. A mean or a change counts from the starting surface. RPBE and rev-vdW-DF2 are single points on the r²SCAN+rVV10 structures and lattice, and of those only rev-vdW-DF2 has dispersion. The cell keeps the untreated lattice, so a modified layer can be strained. Energies have no zero-point, thermal or spin–orbit terms, and none is a barrier. Against measurements, r²SCAN+rVV10 overbound atoms on metals by a mean 12% of their bonds (28% for halogens), where RPBE erred by 5%, and its shifts of levels were off by 38%. Both missed our marks."], "members": [{"member": "F", "note": "Back bonds broken in the cell: 28. Added atoms that lie beneath a neighbour: 6. Atoms other than H, N, O, S and halogens that lie over 1.2 Å from the starting places that they best match: 5 Al (up to 3.4 Å; 3 lifted by over 1.5 Å, and at most 3.2). New bonds among the surface's own atoms: 2 Al–Al.", "r²SCAN+rVV10": -4.82, "RPBE": -4.25, "rev-vdW-DF2": -4.58}, {"member": "Cl", "note": "Back bonds broken in the cell: 20. Added atoms that lie beneath a neighbour: 4. Atoms other than H, N, O, S and halogens that lie over 1.2 Å from the starting places that they best match: 3 Al (up to 5.6 Å; 3 lifted by over 1.5 Å, and at most 4.2).", "r²SCAN+rVV10": -2.41, "RPBE": -1.98, "rev-vdW-DF2": -2.24}, {"member": "Br", "note": "Back bonds broken in the cell: 20. Added atoms that lie beneath a neighbour: 5. Atoms other than H, N, O, S and halogens that lie over 1.2 Å from the starting places that they best match: 3 Al (up to 5.6 Å; 3 lifted by over 1.5 Å, and at most 4.0).", "r²SCAN+rVV10": -1.99, "RPBE": -1.5, "rev-vdW-DF2": -1.84}, {"member": "I", "note": "Back bonds broken in the cell: 20. Added atoms that lie beneath a neighbour: 6. Atoms other than H, N, O, S and halogens that lie over 1.2 Å from the starting places that they best match: 3 Al (up to 7.1 Å; 3 lifted by over 1.5 Å, and at most 6.7). Its own record lists a doubt.", "r²SCAN+rVV10": -1.44, "RPBE": -0.96, "rev-vdW-DF2": -1.34}], "agreement": {"margin": 0.03, "all methods": {"on_each_member's_sign": {"agree": 4, "disagree": 0}, "on_each_pair's_order": {"agree": 6, "disagree": 0}}, "RPBE against r²SCAN+rVV10": {"on_each_member's_sign": {"agree": 4, "disagree": 0}, "on_each_pair's_order": {"agree": 6, "disagree": 0}, "mean_difference": 0.493, "mean_absolute_difference_as_percent_of_the_mean_size": 18.5, "mean_absolute_difference_in_changes_between_members_as_percent_of_their_mean_size": 4.1}, "rev-vdW-DF2 against r²SCAN+rVV10": {"on_each_member's_sign": {"agree": 4, "disagree": 0}, "on_each_pair's_order": {"agree": 6, "disagree": 0}, "mean_difference": 0.165, "mean_absolute_difference_as_percent_of_the_mean_size": 6.2, "mean_absolute_difference_in_changes_between_members_as_percent_of_their_mean_size": 4.2}}}, {"quantity": "the change of the work function, in eV", "methods_and_checks": ["r²SCAN+rVV10, on the lowest structures that a search on learned potentials and DFT's relaxations found. A mean or a change counts from the starting surface. RPBE and rev-vdW-DF2 are single points on the r²SCAN+rVV10 structures and lattice, and of those only rev-vdW-DF2 has dispersion. The cell keeps the untreated lattice, so a modified layer can be strained. Energies have no zero-point, thermal or spin–orbit terms, and none is a barrier. Against measurements, r²SCAN+rVV10 overbound atoms on metals by a mean 12% of their bonds (28% for halogens), where RPBE erred by 5%, and its shifts of levels were off by 38%. Both missed our marks. A rebuilt layer's shift of levels depends on the structure that its search ended in, which all the methods share. In 76 such layers a second search moved it by a mean 22% (0.24 eV) in r²SCAN+rVV10, and by up to 2 eV, with a change of sign. It moved 78 plain overlayers' shifts by a mean 4%, and seven of those by 0.05 to 0.5 eV."], "members": [{"member": "F", "r²SCAN+rVV10": 0.78, "RPBE": 0.77, "rev-vdW-DF2": 0.82}, {"member": "Cl", "r²SCAN+rVV10": 1.44, "RPBE": 1.44, "rev-vdW-DF2": 1.41}, {"member": "Br", "r²SCAN+rVV10": 1.38, "RPBE": 1.33, "rev-vdW-DF2": 1.33}, {"member": "I", "note": "Its own record lists a doubt.", "r²SCAN+rVV10": 0.73, "RPBE": 0.71, "rev-vdW-DF2": 0.71}], "agreement": {"margin": 0.03, "all methods": {"on_each_member's_sign": {"agree": 4, "disagree": 0}, "on_each_pair's_order": {"agree": 6, "disagree": 0}}, "RPBE against r²SCAN+rVV10": {"on_each_member's_sign": {"agree": 4, "disagree": 0}, "on_each_pair's_order": {"agree": 6, "disagree": 0}, "mean_difference": -0.02, "mean_absolute_difference_as_percent_of_the_mean_size": 1.8, "mean_absolute_difference_in_changes_between_members_as_percent_of_their_mean_size": 5.9}, "rev-vdW-DF2 against r²SCAN+rVV10": {"on_each_member's_sign": {"agree": 4, "disagree": 0}, "on_each_pair's_order": {"agree": 6, "disagree": 0}, "mean_difference": -0.015, "mean_absolute_difference_as_percent_of_the_mean_size": 3.2, "mean_absolute_difference_in_changes_between_members_as_percent_of_their_mean_size": 10.3}}}, {"quantity": "the energy to take off AlX(g), in eV", "methods_and_checks": ["r²SCAN+rVV10. Each value is one local removal from the lowest structure that a search found, with ligands from within 5 Å. What stays behind was only relaxed, so a value is an upper bound, and can jump by several eV between members with the atom that was within reach and how well its hole heals. All the methods share those structures, so their agreement doesn't make such a jump a trend in etching. None has been checked against a measurement. RPBE and rev-vdW-DF2 are single points on the r²SCAN+rVV10 structures and lattice, and of those only rev-vdW-DF2 has dispersion. The cell keeps the untreated lattice, so a modified layer can be strained. Energies have no zero-point, thermal or spin–orbit terms, and none is a barrier."], "members": [{"member": "F", "note": "Bonds cut: 2 Al–Al and 2 Al–F. It had 1 of its 1 ligand already.", "r²SCAN+rVV10": 3.05, "RPBE": 1.68, "rev-vdW-DF2": 2.44}, {"member": "Cl", "note": "Bonds cut: 3 Al–Cl. It had 1 of its 1 ligand already.", "r²SCAN+rVV10": 2.74, "RPBE": 2.11, "rev-vdW-DF2": 2.23}, {"member": "Br", "note": "Bonds cut: 3 Al–Br. It had 1 of its 1 ligand already.", "r²SCAN+rVV10": 2.72, "RPBE": 1.8, "rev-vdW-DF2": 2.19}, {"member": "I", "note": "Bonds cut: 3 Al–I. It had 1 of its 1 ligand already. Its own record lists a doubt.", "r²SCAN+rVV10": 2.11, "RPBE": 1.2, "rev-vdW-DF2": 1.8}], "agreement": {"margin": 0.03, "all methods": {"on_each_member's_sign": {"agree": 4, "disagree": 0}, "on_each_pair's_order": {"agree": 3, "disagree": 2, "too_close_to_tell": 1}}, "RPBE against r²SCAN+rVV10": {"on_each_member's_sign": {"agree": 4, "disagree": 0}, "on_each_pair's_order": {"agree": 3, "disagree": 2, "too_close_to_tell": 1}, "mean_difference": -0.958, "mean_absolute_difference_as_percent_of_the_mean_size": 36.1, "mean_absolute_difference_in_changes_between_members_as_percent_of_their_mean_size": 78.5}, "rev-vdW-DF2 against r²SCAN+rVV10": {"on_each_member's_sign": {"agree": 4, "disagree": 0}, "on_each_pair's_order": {"agree": 5, "disagree": 0, "too_close_to_tell": 1}, "mean_difference": -0.49, "mean_absolute_difference_as_percent_of_the_mean_size": 18.5, "mean_absolute_difference_in_changes_between_members_as_percent_of_their_mean_size": 32.4}}}, {"quantity": "the energy to take off AlX₃(g), in eV", "methods_and_checks": ["r²SCAN+rVV10. Each value is one local removal from the lowest structure that a search found, with ligands from within 5 Å. What stays behind was only relaxed, so a value is an upper bound, and can jump by several eV between members with the atom that was within reach and how well its hole heals. All the methods share those structures, so their agreement doesn't make such a jump a trend in etching. None has been checked against a measurement. RPBE and rev-vdW-DF2 are single points on the r²SCAN+rVV10 structures and lattice, and of those only rev-vdW-DF2 has dispersion. The cell keeps the untreated lattice, so a modified layer can be strained. Energies have no zero-point, thermal or spin–orbit terms, and none is a barrier."], "members": [{"member": "F", "note": "Bonds cut: 1 Al–Al and 4 Al–F. It had 3 of its 3 ligands already.", "r²SCAN+rVV10": 3.27, "RPBE": 1.62, "rev-vdW-DF2": 2.67}, {"member": "Cl", "note": "Bonds cut: 3 Al–Cl. It had 3 of its 3 ligands, but by the net change it left 1 of those behind, and took 1 from other atoms.", "r²SCAN+rVV10": 0.91, "RPBE": -0.16, "rev-vdW-DF2": 0.84}, {"member": "Br", "note": "Bonds cut: 1 Al–Br. It had 3 of its 3 ligands already.", "r²SCAN+rVV10": 1.18, "RPBE": -0.32, "rev-vdW-DF2": 1.08}, {"member": "I", "note": "Bonds cut: 2 Al–I. It had 3 of its 3 ligands already. Its own record lists a doubt.", "r²SCAN+rVV10": 0.93, "RPBE": -0.35, "rev-vdW-DF2": 0.84}], "agreement": {"margin": 0.03, "all methods": {"on_each_member's_sign": {"agree": 1, "disagree": 3}, "on_each_pair's_order": {"agree": 3, "disagree": 1, "too_close_to_tell": 2}}, "RPBE against r²SCAN+rVV10": {"on_each_member's_sign": {"agree": 1, "disagree": 3}, "on_each_pair's_order": {"agree": 3, "disagree": 1, "too_close_to_tell": 2}, "mean_difference": -1.38, "mean_absolute_difference_as_percent_of_the_mean_size": 87.4, "mean_absolute_difference_in_changes_between_members_as_percent_of_their_mean_size": 26.7}, "rev-vdW-DF2 against r²SCAN+rVV10": {"on_each_member's_sign": {"agree": 4, "disagree": 0}, "on_each_pair's_order": {"agree": 5, "disagree": 0, "too_close_to_tell": 1}, "mean_difference": -0.215, "mean_absolute_difference_as_percent_of_the_mean_size": 13.7, "mean_absolute_difference_in_changes_between_members_as_percent_of_their_mean_size": 21.8}}}, {"quantity": "the energy to take off AlX₂(g), in eV", "methods_and_checks": ["r²SCAN+rVV10. Each value is one local removal from the lowest structure that a search found, with ligands from within 5 Å. What stays behind was only relaxed, so a value is an upper bound, and can jump by several eV between members with the atom that was within reach and how well its hole heals. All the methods share those structures, so their agreement doesn't make such a jump a trend in etching. None has been checked against a measurement. RPBE and rev-vdW-DF2 are single points on the r²SCAN+rVV10 structures and lattice, and of those only rev-vdW-DF2 has dispersion. The cell keeps the untreated lattice, so a modified layer can be strained. Energies have no zero-point, thermal or spin–orbit terms, and none is a barrier."], "members": [{"member": "Cl", "note": "Bonds cut: 2 Al–Cl. It had 2 of its 2 ligands already.", "r²SCAN+rVV10": 2.7, "RPBE": 2.08, "rev-vdW-DF2": 2.52}, {"member": "I", "note": "Bonds cut: 2 Al–I. It had 2 of its 2 ligands already. Its own record lists a doubt.", "r²SCAN+rVV10": 2.16, "RPBE": 1.35, "rev-vdW-DF2": 2.07}], "agreement": {"margin": 0.03, "all methods": {"on_each_member's_sign": {"agree": 2, "disagree": 0}, "on_each_pair's_order": {"agree": 1, "disagree": 0}}, "RPBE against r²SCAN+rVV10": {"on_each_member's_sign": {"agree": 2, "disagree": 0}, "on_each_pair's_order": {"agree": 1, "disagree": 0}, "mean_difference": -0.715, "mean_absolute_difference_as_percent_of_the_mean_size": 29.4, "mean_absolute_difference_in_changes_between_members_as_percent_of_their_mean_size": 35.2}, "rev-vdW-DF2 against r²SCAN+rVV10": {"on_each_member's_sign": {"agree": 2, "disagree": 0}, "on_each_pair's_order": {"agree": 1, "disagree": 0}, "mean_difference": -0.135, "mean_absolute_difference_as_percent_of_the_mean_size": 5.6, "mean_absolute_difference_in_changes_between_members_as_percent_of_their_mean_size": 16.7}}}]}